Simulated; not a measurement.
{"formula": "YRu2Zn2C", "space_group": "P4/mmm", "property": "electric field gradients and quadrupole couplings", "method": {"name": "r²SCAN", "program": "dft", "known_error": "In our tests on 74 crystals, 83 quadrupole couplings of various elements lay typically 10% from the measured ones, and within 25% four times in five, though small ones can be far off."}, "notes": ["The gradients are for atoms at rest. Vzz is the tensor's principal value of largest size. A coupling is the size of eQVzz/h, for the isotope's tabulated quadrupole moment Q (Stone, IAEA, INDC(NDS)-0833, 2021)."], "caution": "Some of these results are doubtful; see the notes after them.", "structure": {"cell": {"a": 4.069, "c": 5.419}, "sites": [["Y", "1a", 0, 0, 0], ["Ru", "2e", 0, 0.5, 0.5], ["Zn", "2h", 0.5, 0.5, 0.2177], ["C", "1b", 0, 0, 0.5]], "relaxed_in": "r²SCAN", "starting_structure": "a calculated one from the Alexandria database"}, "values": {"sites": {"Y": {"Vzz_1e21_V_per_m2": -4.1, "asymmetry": 0.0}, "Ru": {"Vzz_1e21_V_per_m2": 9.46, "asymmetry": 0.43, "isotope": "101Ru", "quadrupole_coupling_size_MHz": 105, "highest_NQR_line_MHz": 30.5}, "Zn": {"Vzz_1e21_V_per_m2": -4.6, "asymmetry": 0.0, "Vzz_axis": "along c (towards a neighbouring Zn)", "isotope": "67Zn", "quadrupole_coupling_size_MHz": 13.6, "highest_NQR_line_MHz": 4.08}, "C": {"Vzz_1e21_V_per_m2": 3.4, "asymmetry": 0.0}}}, "ground_state": {"method": "r²SCAN", "program": "dft", "energy_above_hull_meV_per_atom": 0, "magnetic_order": "none"}, "notes_on_the_results": {"notes": ["At Y, Ru and C, a coarser mesh of k-points may change the gradient by up to a quarter, or by 0.04 × 10²¹ V/m² where it is small."]}, "run_times": {"this_property": ["r²SCAN single point with electric field gradients (6 atoms, 4,312 k-points): 11 s on 16 vCPUs (AMD EPYC).", "r²SCAN single point with electric field gradients (6 atoms, 1,936 k-points): 19 s on 4 vCPUs (AMD EPYC).", "Together these used 4.2 vCPU-minutes."]}}